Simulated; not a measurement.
{"material": "amorphous SiO₂/largely crystalline HfO₂ with an oxide layer of 75% Sc and 25% In", "family": "dipole layers between amorphous silica and largely crystalline hafnia", "design": {"dopant": "Sc", "codopant": "In", "share": 25}, "added_cations_1e14_per_cm2": {"In": 1.81, "Sc": 5.44}, "method": "Learned potentials made this structure. NEP89 quenched the two films, and PET-MAD relaxed them, and then, with every mass set to 25 u, melted the middle of the stack at 5000 K, held it at 3200 K for 4.5 ps, cooled it to 1400 K in 9 ps and then to 100 K, and relaxed it. r²SCAN at 500 eV (PAW, Γ point, dipole correction) then relaxed it for up to 12 steps, towards 0.12 eV/Å. Atoms tagged 0 stayed where the potentials put them, and those tagged 2 moved as one body. The undoped stacks' and crystalline oxides' values were calculated beforehand in the DFT code, with the same PAW files. A threshold shift is the vacuum step of a blank, which is the same stack with a layer of HfO₂, less this stack's.", "check_against_measurements": "This method missed its check: for six elements, differences between mean shifts were 0.32 V off, where 0.25 was allowed and predicting no change gives 0.44. That supports a large change's direction, and not its size. The other quantities are unchecked. No measured shift was compared for In. Measured with Sc alone, in other stacks: −0.05 V for a whole film of its oxide, with fixed charge taken out (Adachi et al., ECS Transactions 11(4), 157, 2007).", "limits": "There is no silicon channel, gate metal or fixed charge, and the layer was put at the interface by hand. The potentials have no explicit long-range electrostatics. PET-MAD's energies favour large dipoles more than r²SCAN's do, so it probably exaggerates differences between layers. The slab's free faces can set its gap. The melt's height is fixed by an assumed volume for each oxide, which the added thickness mostly repeats.", "note": "This is one small glass. Its step scatters from glass to glass by 0.6 to 1.2 V, depending on the layer, so only the mean of many is a prediction. A state's shares are as the DFT code divides it among the atoms, and another division would give other shares.", "zero_of_the_shifts": "The blank only adds HfO₂ to HfO₂, which should shift nothing, yet its vacuum step lies 0.26 ± 0.05 V from that of the stack with no layer, for an unknown cause. So the zero of these shifts is unsure by about that much, and those from the blank were mostly more negative than the measured ones. This layer's mean shift is negative from the blank and positive from the stack with no layer, so the calculation doesn't show which way it moves a threshold.", "threshold_shift_of_all_cells_V": {"mean": -0.006, "standard_error": 0.071, "cells": 124, "mean_from_the_stack_with_no_layer": 0.261}, "r2SCAN": {"vacuum_step_hafnia_less_silica_eV": -1.204, "slab_gap_eV": 3.808, "highest_filled_state_shares": {"O": 0.95, "Si": 0.01, "Hf": 0.03, "Sc": 0.01, "In": 0.0}, "lowest_empty_state_shares": {"O": 0.54, "Si": 0.04, "Hf": 0.06, "Sc": 0.03, "In": 0.32}, "threshold_shift_V": -0.702, "largest_force_left_eV_per_angstrom": 0.093, "dopants": {"In": {"effective_coordination_number": 4.43, "oxygen_bond_angstrom": 2.138, "share_of_its_oxygens_on_Si": 0.38, "share_of_its_oxygens_on_Hf": 0.62}, "Sc": {"effective_coordination_number": 4.39, "oxygen_bond_angstrom": 2.029, "share_of_its_oxygens_on_Si": 0.29, "share_of_its_oxygens_on_Hf": 0.75}}, "Si_O_Si_bridges": 43, "oxygens_on_one_Si": 10, "O_O_bonds": 0}, "structure_from_the_learned_potentials": {"cell_angstrom": [10.5, 10.5, 28.0], "elements": "O O O O O Si O Si O O O O Si O Si O Si O Si O O O O Si O Si Si Si O Si O O O Si O Si Si O Si Si O O Si O O Si O Si O O O O O O O Si Si O O O O Si O O O O O O Si O O Si O Hf O O O O Hf Hf O O Hf O O Hf O O Hf O Hf O O O O O Hf O Hf O O O O O O O Hf O O O Hf Hf Hf O O Hf O Hf Hf O O O Hf Hf Hf O O O O O O Hf Hf Hf O O Hf O O O O O O Hf O O O O Sc O O In Sc O Sc O O Sc Sc O In O O Sc", "tags": "00010111010101100110000000010110111000000010110111001100010111111011110112222121121122112121222212112222122121122112121222111122211211121111121211111111111111111111", "positions_angstrom": [[1.98, 3.914, 7.799], [7.871, 2.614, 7.917], [5.545, 5.747, 6.421], [5.358, 8.072, 10.25], [4.013, 0.08, 5.841], [1.338, 1.706, 11.861], [3.838, 5.826, 10.032], [1.077, 4.825, 11.596], [9.98, 6.447, 5.039], [8.499, 4.428, 9.915], [4.756, 4.007, 8.189], [5.244, 9.984, 12.964], [0.583, 4.335, 8.528], [7.301, 9.663, 9.524], [6.117, 7.456, 11.559], [0.914, 9.46, 8.778], [7.845, 2.907, 6.302], [0.072, 5.81, 12.371], [2.04, 0.034, 9.407], [8.814, 4.104, 5.781], [8.344, 1.584, 5.466], [6.611, 7.559, 8.098], [1.002, 4.284, 5.385], [5.262, 9.753, 6.457], [1.362, 9.98, 6.265], [8.335, 0.04, 5.989], [10.143, 5.045, 5.88], [7.156, 2.132, 11.817], [5.351, 8.254, 5.833], [6.358, 0.064, 13.948], [0.908, 3.259, 11.854], [2.798, 0.661, 8.092], [7.13, 6.207, 11.513], [8.272, 9.142, 10.738], [0.425, 1.166, 13.094], [9.176, 7.733, 5.678], [5.084, 4.227, 6.619], [10.095, 8.07, 6.974], [2.203, 3.553, 6.211], [0.196, 9.522, 7.33], [6.27, 3.27, 6.051], [4.989, 9.603, 8.044], [4.162, 2.582, 12.001], [9.394, 0.018, 7.244], [8.073, 1.944, 10.448], [4.486, 4.353, 9.724], [2.123, 1.965, 5.906], [3.385, 6.49, 11.459], [9.15, 10.233, 11.507], [4.718, 6.99, 12.34], [6.756, 10.362, 6.328], [8.835, 9.25, 5.06], [2.568, 5.281, 12.215], [7.219, 8.582, 11.902], [10.26, 2.956, 8.701], [2.582, 0.539, 6.493], [6.294, 7.138, 6.551], [3.139, 9.944, 10.371], [7.734, 7.048, 5.87], [4.326, 3.509, 13.283], [5.951, 4.309, 10.311], [7.337, 4.708, 11.023], [7.506, 3.66, 12.257], [2.36, 7.738, 11.455], [1.162, 1.061, 10.383], [10.331, 5.324, 7.482], [3.637, 3.265, 10.587], [0.941, 5.062, 9.964], [8.694, 2.923, 9.269], [2.943, 1.449, 12.287], [3.7, 4.014, 5.803], [6.041, 8.793, 8.975], [7.115, 1.881, 17.323], [1.924, 7.114, 21.433], [5.422, 0.431, 22.961], [0.174, 0.744, 21.134], [5.421, 3.238, 22.899], [0.349, 2.234, 17.156], [8.925, 1.864, 21.428], [3.568, 8.326, 15.546], [2.06, 9.831, 19.2], [1.922, 0.431, 22.956], [3.687, 3.376, 18.749], [5.409, 7.304, 19.3], [5.425, 8.491, 22.907], [5.425, 7.115, 21.437], [3.558, 1.933, 17.332], [1.955, 4.525, 18.934], [3.675, 9.779, 22.532], [1.906, 7.237, 19.266], [0.176, 9.781, 22.53], [7.444, 1.134, 13.108], [3.673, 0.745, 21.141], [8.924, 5.678, 22.958], [5.419, 5.677, 22.96], [7.178, 8.523, 20.956], [1.848, 0.767, 17.785], [0.174, 5.997, 21.139], [8.597, 5.163, 16.456], [3.65, 4.756, 16.91], [1.922, 5.677, 22.954], [3.673, 5.998, 21.138], [1.92, 3.238, 22.893], [7.173, 5.999, 21.145], [5.686, 0.492, 15.334], [3.667, 3.267, 20.943], [0.171, 4.527, 22.523], [5.441, 4.542, 18.876], [0.173, 8.518, 20.953], [10.372, 8.6, 13.426], [0.085, 3.542, 18.706], [3.67, 4.528, 22.525], [5.422, 1.863, 21.432], [8.954, 2.056, 19.254], [9.541, 0.77, 15.301], [7.175, 9.781, 22.537], [1.78, 3.447, 14.789], [1.922, 1.863, 21.425], [7.123, 8.484, 18.842], [1.927, 8.489, 22.902], [8.922, 3.239, 22.897], [0.169, 3.269, 20.94], [1.959, 5.997, 17.503], [5.411, 5.952, 17.46], [0.323, 8.555, 18.8], [9.008, 7.762, 19.299], [7.172, 3.272, 20.946], [7.174, 0.748, 21.147], [8.925, 8.49, 22.91], [8.663, 4.447, 18.433], [5.338, 2.05, 19.292], [7.172, 4.528, 22.53], [7.112, 3.177, 18.819], [3.74, 8.725, 18.847], [2.673, 9.078, 14.013], [8.928, 0.432, 22.958], [9.379, 10.348, 13.493], [2.354, 6.498, 15.244], [3.694, 7.272, 17.419], [5.44, 7.675, 15.49], [1.878, 2.064, 19.307], [3.682, 8.521, 20.951], [0.813, 7.737, 16.983], [8.925, 7.117, 21.438], [9.261, 7.974, 10.237], [0.185, 5.082, 17.196], [3.285, 9.816, 16.944], [5.57, 1.874, 11.573], [8.904, 0.85, 17.225], [8.923, 6.879, 15.387], [7.606, 9.531, 14.299], [0.412, 7.282, 14.911], [3.25, 4.502, 14.658], [7.187, 7.012, 17.477], [3.464, 9.636, 12.281], [9.147, 3.824, 15.209], [10.498, 10.274, 17.868], [7.385, 8.176, 15.766], [5.336, 0.859, 17.264], [6.625, 4.757, 16.434], [0.262, 7.69, 11.513], [7.814, 9.572, 17.269], [5.443, 9.785, 18.602], [0.071, 2.566, 15.017]]}, "structure_after_r2SCAN": {"cell_angstrom": [10.5, 10.5, 28.0], "elements": "O O O O O Si O Si O O O O Si O Si O Si O Si O O O O Si O Si Si Si O Si O O O Si O Si Si O Si Si O O Si O O Si O Si O O O O O O O Si Si O O O O Si O O O O O O Si O O Si O Hf O O O O Hf Hf O O Hf O O Hf O O Hf O Hf O O O O O Hf O Hf O O O O O O O Hf O O O Hf Hf Hf O O Hf O Hf Hf O O O Hf Hf Hf O O O O O O Hf Hf Hf O O Hf O O O O O O Hf O O O O Sc O O In Sc O Sc O O Sc Sc O In O O Sc", "tags": "00010111010101100110000000010110111000000010110111001100010111111011110112222121121122112121222212112222122121122112121222111122211211121111121211111111111111111111", "positions_angstrom": [[1.98, 3.914, 7.799], [7.871, 2.614, 7.917], [5.545, 5.747, 6.421], [5.383, 8.054, 10.262], [4.013, 0.08, 5.841], [1.477, 1.624, 11.79], [3.947, 5.72, 10.001], [1.18, 4.718, 11.604], [9.98, 6.447, 5.039], [8.508, 4.352, 9.99], [4.756, 4.007, 8.189], [5.374, 9.585, 12.82], [0.583, 4.335, 8.528], [7.349, 9.615, 9.46], [6.152, 7.399, 11.557], [0.914, 9.46, 8.778], [7.845, 2.907, 6.302], [0.274, 5.76, 12.444], [2.062, 0.001, 9.384], [8.814, 4.104, 5.781], [8.344, 1.584, 5.466], [6.611, 7.559, 8.098], [1.002, 4.284, 5.385], [5.262, 9.753, 6.457], [1.362, 9.98, 6.265], [8.335, 0.04, 5.989], [10.143, 5.045, 5.88], [7.226, 1.899, 11.692], [5.351, 8.254, 5.833], [6.531, -0.279, 13.746], [0.976, 3.162, 11.855], [2.798, 0.661, 8.092], [7.03, 6.024, 11.623], [8.391, 8.963, 10.537], [0.585, 0.961, 12.955], [9.176, 7.733, 5.678], [5.084, 4.227, 6.619], [10.095, 8.07, 6.974], [2.203, 3.553, 6.211], [0.196, 9.522, 7.33], [6.27, 3.27, 6.051], [4.989, 9.603, 8.044], [4.308, 2.339, 11.824], [9.394, 0.018, 7.244], [8.204, 1.801, 10.375], [4.534, 4.234, 9.723], [2.123, 1.965, 5.906], [3.443, 6.353, 11.403], [9.399, 9.975, 11.261], [4.711, 6.941, 12.302], [6.756, 10.362, 6.328], [8.835, 9.25, 5.06], [2.704, 5.099, 12.146], [7.408, 8.396, 11.74], [10.26, 2.956, 8.701], [2.582, 0.539, 6.493], [6.294, 7.138, 6.551], [3.107, 9.829, 10.352], [7.734, 7.048, 5.87], [4.647, 3.286, 13.048], [6.004, 4.108, 10.314], [7.317, 4.552, 11.091], [7.506, 3.414, 12.242], [2.381, 7.554, 11.3], [1.248, 1.101, 10.288], [10.331, 5.324, 7.482], [3.687, 3.083, 10.488], [0.945, 5.03, 9.988], [8.718, 2.884, 9.26], [3.063, 1.297, 12.208], [3.7, 4.014, 5.803], [6.04, 8.786, 8.972], [7.533, 1.276, 17.084], [2.363, 6.526, 21.106], [5.86, -0.157, 22.633], [0.612, 0.156, 20.807], [5.859, 2.65, 22.571], [0.786, 1.705, 16.884], [9.363, 1.276, 21.1], [3.994, 7.804, 15.253], [2.486, 9.278, 18.882], [2.36, -0.157, 22.628], [4.07, 2.789, 18.482], [5.851, 6.71, 18.986], [5.864, 7.903, 22.579], [5.864, 6.527, 21.11], [3.948, 1.387, 17.039], [2.392, 3.987, 18.627], [4.113, 9.191, 22.205], [2.369, 6.686, 18.935], [0.614, 9.193, 22.203], [7.556, 0.811, 12.879], [4.112, 0.157, 20.813], [9.363, 5.09, 22.63], [5.858, 5.089, 22.633], [7.616, 7.935, 20.628], [2.272, 0.213, 17.459], [0.612, 5.409, 20.811], [9.108, 4.813, 16.392], [4.13, 4.215, 16.648], [2.361, 5.089, 22.626], [4.112, 5.41, 20.81], [2.359, 2.65, 22.566], [7.612, 5.411, 20.818], [5.879, 0.243, 15.083], [4.106, 2.679, 20.616], [0.61, 3.939, 22.195], [5.746, 4.006, 18.809], [0.612, 7.93, 20.625], [10.54, 8.4, 13.229], [0.523, 2.987, 18.458], [4.108, 3.94, 22.197], [5.861, 1.275, 21.104], [9.407, 1.491, 18.919], [9.77, 0.45, 15.085], [7.614, 9.193, 22.209], [2.086, 3.049, 14.58], [2.361, 1.275, 21.097], [7.559, 7.898, 18.498], [2.366, 7.901, 22.574], [9.361, 2.651, 22.569], [0.607, 2.681, 20.612], [2.388, 5.478, 17.196], [5.811, 5.308, 17.364], [0.765, 8.013, 18.47], [9.442, 7.168, 18.928], [7.61, 2.684, 20.618], [7.612, 0.16, 20.819], [9.364, 7.902, 22.582], [9.204, 3.965, 18.361], [5.768, 1.497, 18.952], [7.61, 3.94, 22.202], [7.529, 2.718, 18.438], [4.163, 8.171, 18.533], [2.773, 8.578, 13.904], [9.367, -0.156, 22.63], [9.548, 10.113, 13.284], [2.779, 5.993, 14.983], [4.19, 6.731, 17.073], [5.871, 7.368, 14.985], [2.31, 1.491, 19.003], [4.121, 7.933, 20.623], [1.281, 7.209, 16.671], [9.364, 6.529, 21.111], [9.278, 7.729, 9.981], [0.617, 4.564, 16.94], [3.755, 9.271, 16.673], [5.668, 1.567, 11.357], [9.311, 0.328, 17.024], [9.415, 6.472, 15.192], [7.816, 9.249, 14.099], [0.863, 6.956, 14.509], [3.584, 4.077, 14.506], [7.516, 6.468, 17.047], [3.526, 9.322, 12.198], [9.434, 3.491, 15.064], [10.94, 9.694, 17.502], [7.82, 7.718, 15.401], [5.74, 0.328, 17.063], [7.204, 3.982, 16.728], [0.289, 7.549, 11.276], [8.232, 9.019, 16.979], [5.884, 9.199, 18.356], [0.358, 2.217, 14.864]]}, "run_times": ["melt and quench of 2 cells with the learned potential PET-MAD, 64 runs (164 atoms): 2,433 to 5,319 s each on 4 vCPUs (AMD EPYC, Intel Xeon).", "r²SCAN relaxation, 126 runs (164 atoms): 102 to 1,076 s each on 16 vCPUs (AMD EPYC, Intel Xeon).", "HSE06 single point, 4 runs (164 atoms): 652 to 1,494 s each on 16 vCPUs (AMD EPYC, Intel Xeon)."]}